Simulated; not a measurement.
{"material": "amorphous Ti₀.₆Hf₀.₄O₂ on Ge", "family": "amorphous insulators on silicon, germanium and other cubic channels", "design": {"channel": "Ge", "host": "Ti", "guest": "Hf", "share": 0.4, "nitrogen": 0}, "what": "one periodic stack of amorphous Ti₀.₆Hf₀.₄O₂ and Ge(001), with two interfaces", "formula": "Hf16Ti24Ge88O96", "method": "A stack is periodic, with two abrupt interfaces on Ge(001), and has no native oxide, interlayer, hydrogen or fixed charge. The insulator has just enough extra anions to take the electrons of the faces' cut bonds. The insulator was melted and quenched between the faces by the learned potential PET-MAD, with every mass set to 25 u, under restraints that keep the channel whole, its back bonds free of anions, the anions apart and the film unpolarised. Then r²SCAN relaxed it for up to about eight steps at one k-point, with the channel's inner planes held, and lined up the two sides by the potentials at their atoms. The insulator's edges are medians over 6 cells of the glass alone, which PET-MAD quenched and r²SCAN relaxed. They are from PBE0 with 1/ε∞ of exact exchange, in one snapshot of PET-MAD's zero-point and 300 K vibrations. The channel's edges are HSE06's at r²SCAN's lattice, with the valence edge raised as spin–orbit coupling raises r²SCAN's. The code is our DFT code, but for the channel's lattice and spin–orbit shift and the glass's ε∞, which are VASP's.", "check_against_measurements": {"summary": "This method failed its check, against internal photoemission from one group on 12 channels and photoemission from seven groups on silicon. Between channels, a change in the insulator's conduction edge over the channel's valence edge was 0.68 eV off (root mean square), where 0.5 was allowed and predicting no change gives 0.70. A change of insulator was 0.69 eV off for electrons, against 0.64, and 0.87 for holes, against 0.92. Without silica, both were about twice as far off as predicting no change. Against internal photoemission, the conduction edges of insulators other than silica lay 0.5 eV too low on silicon, on average, and 0.5 eV too high on germanium. Barriers for holes were 0.7 eV too high on average, and Al₂O₃'s and HfO₂'s on silicon 0.9 to 2.3 eV too high. Nine of the alloy channels weren't compared, SiGe among them. The channel's gap, which the barrier for electrons subtracts, is unchecked, as are the density, the permittivity and the bonds.", "properties": {}}, "caveats": ["The potential feels no long-range field, and it sets where the ions near the interface end up, and so the interface's dipole. Melting eight pairs again in r²SCAN moved their mean barriers by up to 0.7 eV, and the standard errors leave that out.", "A stack has a gap if r²SCAN gives it over 0.3 eV at its one k-point. The others are averaged in, and the mean is unsound if they are the majority.", "By our own rule, a cell is partly crystallised if its cations' strongest Bragg peak is over half a perfect crystal's. Glassy ones have 0.15 to 0.4 of it, and some lie between.", "The hybrid's gaps of these glasses can miss those of real films by about 2 eV either way. Silica's is 9.9 eV against a measured 8.9 (Afanas'ev and Stesmans, 2000)."], "this_stack": {"electron_barrier_ev": 1.009, "hole_barrier_ev": 3.286, "r2scan_gap_at_one_k_point_ev": 0.864}, "mean_of_all_stacks": {"electron_barrier_ev": 1.535, "hole_barrier_ev": 2.761, "percent_with_a_gap": 100.0}, "partly_crystallised": false, "strongest_bragg_peak_of_the_cations": 0.187, "mean_atom_of_the_channel_faces": {"bonds_to_insulator_anions": 2.062, "bonds_to_insulator_cations": 0.0, "bonds_along_the_face": 0.0, "share_with_under_four_bonds": 0.0}, "largest_force_left_ev_angstrom": 0.078, "quench_ps": 14.1, "structure_from_learned_potential": {"lattice_angstrom": [[11.361, 0.0, 0.0], [0.0, 11.361, 0.0], [0.0, 0.0, 30.712]], "sites_fractional": [["Ge", 0.0093, 0.0025, 0.4581], ["Ge", 0.2086, 0.2174, 0.4597], ["Ge", 0.9738, 0.4669, 0.4537], ["Ge", 0.275, 0.756, 0.4637], ["Ge", 0.4791, 0.9701, 0.4647], ["Ge", 0.7692, 0.2614, 0.4617], ["Ge", 0.52, 0.5094, 0.4658], ["Ge", 0.7327, 0.729, 0.472], ["Ge", 0.1181, 0.3615, 0.4107], ["Ge", 0.371, 0.118, 0.4199], ["Ge", 0.1307, 0.8658, 0.4169], ["Ge", 0.3797, 0.6161, 0.4175], ["Ge", 0.6232, 0.3695, 0.4179], ["Ge", 0.8723, 0.1188, 0.4149], ["Ge", 0.6255, 0.8662, 0.4202], ["Ge", 0.8679, 0.6274, 0.4184], ["Ge", 0.992, 0.2417, 0.367], ["Ge", 0.2501, 0.9969, 0.3708], ["Ge", 0.9986, 0.7469, 0.3718], ["Ge", 0.2488, 0.4967, 0.3711], ["Ge", 0.4959, 0.2458, 0.3727], ["Ge", 0.7446, 0.994, 0.3718], ["Ge", 0.5004, 0.7462, 0.3712], ["Ge", 0.7458, 0.4993, 0.3713], ["Ge", 0.125, 0.125, 0.3237], ["Ge", 0.375, 0.375, 0.3237], ["Ge", 0.125, 0.625, 0.3237], ["Ge", 0.375, 0.875, 0.3237], ["Ge", 0.625, 0.125, 0.3237], ["Ge", 0.875, 0.375, 0.3237], ["Ge", 0.625, 0.625, 0.3237], ["Ge", 0.875, 0.875, 0.3237], ["Ge", 0.0, 0.0, 0.2774], ["Ge", 0.25, 0.25, 0.2774], ["Ge", 0.0, 0.5, 0.2774], ["Ge", 0.25, 0.75, 0.2774], ["Ge", 0.5, 0.0, 0.2774], ["Ge", 0.75, 0.25, 0.2774], ["Ge", 0.5, 0.5, 0.2774], ["Ge", 0.75, 0.75, 0.2774], ["Ge", 0.125, 0.375, 0.2312], ["Ge", 0.375, 0.125, 0.2312], ["Ge", 0.125, 0.875, 0.2312], ["Ge", 0.375, 0.625, 0.2312], ["Ge", 0.625, 0.375, 0.2312], ["Ge", 0.875, 0.125, 0.2312], ["Ge", 0.625, 0.875, 0.2312], ["Ge", 0.875, 0.625, 0.2312], ["Ge", 0.0, 0.25, 0.185], ["Ge", 0.25, 0.0, 0.185], ["Ge", 0.0, 0.75, 0.185], ["Ge", 0.25, 0.5, 0.185], ["Ge", 0.5, 0.25, 0.185], ["Ge", 0.75, 0.0, 0.185], ["Ge", 0.5, 0.75, 0.185], ["Ge", 0.75, 0.5, 0.185], ["Ge", 0.125, 0.125, 0.1387], ["Ge", 0.375, 0.375, 0.1387], ["Ge", 0.125, 0.625, 0.1387], ["Ge", 0.375, 0.875, 0.1387], ["Ge", 0.625, 0.125, 0.1387], ["Ge", 0.875, 0.375, 0.1387], ["Ge", 0.625, 0.625, 0.1387], ["Ge", 0.875, 0.875, 0.1387], ["Ge", 0.9989, 0.0053, 0.091], ["Ge", 0.2533, 0.245, 0.0902], ["Ge", 0.0013, 0.5032, 0.0914], ["Ge", 0.2474, 0.7503, 0.0901], ["Ge", 0.4983, 0.0029, 0.0916], ["Ge", 0.7487, 0.2495, 0.0925], ["Ge", 0.4951, 0.5074, 0.0924], ["Ge", 0.7549, 0.7444, 0.0917], ["Ge", 0.1263, 0.3749, 0.0474], ["Ge", 0.3806, 0.124, 0.0402], ["Ge", 0.1274, 0.8861, 0.0443], ["Ge", 0.3612, 0.6144, 0.0423], ["Ge", 0.626, 0.3834, 0.0503], ["Ge", 0.8715, 0.1274, 0.0445], ["Ge", 0.6215, 0.8677, 0.0504], ["Ge", 0.8831, 0.6283, 0.0419], ["Ge", 0.9814, 0.2765, 0.0023], ["Ge", 0.2775, 0.9726, 0.9936], ["Ge", 0.0215, 0.7517, 0.9968], ["Ge", 0.2606, 0.4634, 0.9933], ["Ge", 0.4945, 0.2797, 0.0011], ["Ge", 0.7589, 0.9751, 0.0047], ["Ge", 0.4813, 0.7611, 0.0043], ["Ge", 0.7688, 0.4783, 0.0011], ["O", 0.6922, 0.1431, 0.704], ["O", 0.3772, 0.3648, 0.9792], ["Ti", 0.6316, 0.626, 0.9182], ["Ti", 0.3362, 0.1029, 0.7789], ["O", 0.2018, 0.1723, 0.8054], ["O", 0.4838, 0.2318, 0.5523], ["O", 0.9691, 0.527, 0.802], ["O", 0.766, 0.7591, 0.5278], ["Ti", 0.749, 0.4322, 0.639], ["O", 0.5875, 0.2726, 0.9554], ["O", 0.7502, 0.4403, 0.7835], ["O", 0.7485, 0.7578, 0.905], ["O", 0.6262, 0.8683, 0.7965], ["O", 0.5014, 0.5169, 0.8027], ["O", 0.1524, 0.6211, 0.633], ["O", 0.8296, 0.2758, 0.6373], ["O", 0.7981, 0.8297, 0.6071], ["O", 0.211, 0.1147, 0.5781], ["O", 0.7088, 0.5163, 0.9496], ["O", 0.307, 0.7963, 0.6059], ["Hf", 0.991, 0.9432, 0.7969], ["O", 0.5894, 0.6712, 0.856], ["Ti", 0.1225, 0.0303, 0.7039], ["O", 0.3956, 0.2449, 0.7891], ["Hf", 0.8607, 0.4134, 0.8426], ["O", 0.8177, 0.9976, 0.7887], ["O", 0.2855, 0.4619, 0.8404], ["O", 0.8772, 0.3646, 0.4793], ["O", 0.3124, 0.5103, 0.6901], ["O", 0.4794, 0.4627, 0.5175], ["O", 0.7766, 0.6997, 0.8147], ["O", 0.8636, 0.8758, 0.9823], ["Ti", 0.691, 0.8141, 0.8523], ["Ti", 0.4655, 0.8943, 0.8178], ["O", 0.5476, 0.9009, 0.8726], ["O", 0.8831, 0.5667, 0.876], ["O", 0.7476, 0.8769, 0.7186], ["O", 0.2324, 0.7804, 0.6975], ["O", 0.6484, 0.172, 0.8758], ["O", 0.3161, 0.6882, 0.8983], ["O", 0.5711, 0.7427, 0.6335], ["O", 0.5471, 0.0118, 0.5136], ["O", 0.3982, 0.5508, 0.6066], ["O", 0.1518, 0.9607, 0.6464], ["Ti", 0.2574, 0.4907, 0.6329], ["Hf", 0.6621, 0.0145, 0.7551], ["O", 0.9292, 0.9156, 0.4945], ["O", 0.7103, 0.4112, 0.6944], ["Hf", 0.7963, 0.1319, 0.8371], ["O", 0.8648, 0.0342, 0.6544], ["O", 0.2018, 0.4843, 0.9407], ["Hf", 0.0351, 0.1902, 0.895], ["O", 0.4267, 0.2858, 0.8712], ["O", 0.0429, 0.254, 0.6002], ["Ti", 0.4446, 0.7099, 0.6008], ["Ti", 0.0854, 0.0824, 0.6094], ["O", 0.875, 0.3772, 0.9819], ["Hf", 0.1665, 0.646, 0.9221], ["O", 0.1545, 0.8837, 0.7874], ["O", 0.6374, 0.6071, 0.476], ["Ti", 0.7507, 0.1374, 0.6465], ["O", 0.0068, 0.7724, 0.6369], ["Hf", 0.1963, 0.2875, 0.5675], ["O", 0.4787, 0.0066, 0.7677], ["O", 0.9699, 0.0399, 0.9171], ["O", 0.2434, 0.298, 0.5061], ["O", 0.2215, 0.1947, 0.8854], ["Ti", 0.7845, 0.734, 0.7486], ["Ti", 0.9874, 0.6146, 0.6599], ["O", 0.3509, 0.0115, 0.838], ["Ti", 0.6827, 0.7157, 0.5897], ["O", 0.1332, 0.3984, 0.67], ["O", 0.0743, 0.1561, 0.6704], ["Hf", 0.9165, 0.8455, 0.5544], ["O", 0.0155, 0.7633, 0.9366], ["O", 0.2632, 0.073, 0.7262], ["Ti", 0.941, 0.6697, 0.8383], ["Hf", 0.8774, 0.8641, 0.6691], ["O", 0.8721, 0.2613, 0.88], ["Hf", 0.8928, 0.8887, 0.9158], ["O", 0.6886, 0.017, 0.9554], ["O", 0.3732, 0.8662, 0.4826], ["O", 0.7134, 0.2042, 0.5105], ["O", 0.3973, 0.7569, 0.8144], ["O", 0.9253, 0.4724, 0.6436], ["O", 0.6628, 0.6397, 0.7494], ["Ti", 0.1845, 0.4875, 0.7225], ["O", 0.2423, 0.6802, 0.5124], ["O", 0.1033, 0.624, 0.8574], ["Ti", 0.3015, 0.2956, 0.837], ["O", 0.8588, 0.6897, 0.6941], ["O", 0.9546, 0.7573, 0.7754], ["Hf", 0.0476, 0.2365, 0.7817], ["O", 0.1047, 0.1126, 0.4812], ["O", 0.0306, 0.0822, 0.7519], ["O", 0.8761, 0.2673, 0.7971], ["O", 0.6629, 0.0959, 0.5998], ["O", 0.0613, 0.5967, 0.7113], ["O", 0.5027, 0.5147, 0.9021], ["Ti", 0.1262, 0.5984, 0.54], ["Hf", 0.7649, 0.2997, 0.7423], ["Ti", 0.6034, 0.1343, 0.5456], ["O", 0.0552, 0.522, 0.4974], ["O", 0.5412, 0.7061, 0.5556], ["O", 0.1981, 0.5969, 0.7731], ["O", 0.3248, 0.3411, 0.608], ["O", 0.1679, 0.4692, 0.5747], ["O", 0.1536, 0.3765, 0.7647], ["Hf", 0.1263, 0.7512, 0.7485], ["O", 0.5557, 0.7088, 0.9574], ["Hf", 0.5721, 0.3459, 0.8972], ["O", 0.0661, 0.3474, 0.8425], ["Ti", 0.1265, 0.4975, 0.8181], ["O", 0.7591, 0.9703, 0.8723], ["Hf", 0.4773, 0.395, 0.5763], ["Ti", 0.3173, 0.0672, 0.8955], ["Ti", 0.6472, 0.5597, 0.8035], ["O", 0.2326, 0.9956, 0.9382], ["O", 0.9916, 0.9884, 0.578], ["O", 0.6231, 0.3753, 0.6086], ["O", 0.4571, 0.0793, 0.9215], ["Ti", 0.1846, 0.7959, 0.6429], ["O", 0.057, 0.2431, 0.9549], ["O", 0.955, 0.8358, 0.8541], ["O", 0.3903, 0.87, 0.9809], ["Ti", 0.6074, 0.0373, 0.9058], ["O", 0.9351, 0.2957, 0.718], ["O", 0.7393, 0.5788, 0.6075], ["O", 0.0182, 0.89, 0.7131], ["Hf", 0.4097, 0.6045, 0.8523], ["O", 0.6815, 0.1729, 0.7859], ["O", 0.6911, 0.4326, 0.8603], ["O", 0.0202, 0.71, 0.5532], ["O", 0.1588, 0.6725, 0.988], ["Ti", 0.9978, 0.3085, 0.6597], ["O", 0.9882, 0.0972, 0.8345]]}, "structure_after_r2scan": {"lattice_angstrom": [[11.361, 0.0, 0.0], [0.0, 11.361, 0.0], [0.0, 0.0, 30.712]], "sites_fractional": [["Ge", 0.0129, 0.0102, 0.4561], ["Ge", 0.2107, 0.2216, 0.4598], ["Ge", 0.9729, 0.4689, 0.4533], ["Ge", 0.277, 0.7623, 0.4623], ["Ge", 0.478, 0.9733, 0.4643], ["Ge", 0.7698, 0.2651, 0.4606], ["Ge", 0.5229, 0.516, 0.4647], ["Ge", 0.7328, 0.7291, 0.4702], ["Ge", 0.1198, 0.3653, 0.4115], ["Ge", 0.372, 0.1216, 0.4202], ["Ge", 0.1307, 0.8692, 0.4166], ["Ge", 0.3817, 0.6216, 0.4174], ["Ge", 0.6227, 0.3724, 0.4179], ["Ge", 0.8727, 0.1229, 0.4144], ["Ge", 0.6246, 0.8689, 0.4206], ["Ge", 0.8703, 0.6296, 0.4181], ["Ge", 0.9945, 0.2449, 0.3667], ["Ge", 0.2517, 0.9987, 0.3704], ["Ge", 0.0002, 0.7486, 0.3708], ["Ge", 0.2508, 0.4989, 0.3707], ["Ge", 0.4972, 0.2474, 0.3717], ["Ge", 0.7456, 0.9953, 0.3711], ["Ge", 0.5021, 0.7486, 0.3703], ["Ge", 0.7469, 0.5007, 0.3708], ["Ge", 0.125, 0.125, 0.3237], ["Ge", 0.375, 0.375, 0.3237], ["Ge", 0.125, 0.625, 0.3237], ["Ge", 0.375, 0.875, 0.3237], ["Ge", 0.625, 0.125, 0.3237], ["Ge", 0.875, 0.375, 0.3237], ["Ge", 0.625, 0.625, 0.3237], ["Ge", 0.875, 0.875, 0.3237], ["Ge", 0.0, 0.0, 0.2774], ["Ge", 0.25, 0.25, 0.2774], ["Ge", 0.0, 0.5, 0.2774], ["Ge", 0.25, 0.75, 0.2774], ["Ge", 0.5, 0.0, 0.2774], ["Ge", 0.75, 0.25, 0.2774], ["Ge", 0.5, 0.5, 0.2774], ["Ge", 0.75, 0.75, 0.2774], ["Ge", 0.125, 0.375, 0.2312], ["Ge", 0.375, 0.125, 0.2312], ["Ge", 0.125, 0.875, 0.2312], ["Ge", 0.375, 0.625, 0.2312], ["Ge", 0.625, 0.375, 0.2312], ["Ge", 0.875, 0.125, 0.2312], ["Ge", 0.625, 0.875, 0.2312], ["Ge", 0.875, 0.625, 0.2312], ["Ge", 0.0, 0.25, 0.185], ["Ge", 0.25, 0.0, 0.185], ["Ge", 0.0, 0.75, 0.185], ["Ge", 0.25, 0.5, 0.185], ["Ge", 0.5, 0.25, 0.185], ["Ge", 0.75, 0.0, 0.185], ["Ge", 0.5, 0.75, 0.185], ["Ge", 0.75, 0.5, 0.185], ["Ge", 0.125, 0.125, 0.1387], ["Ge", 0.375, 0.375, 0.1387], ["Ge", 0.125, 0.625, 0.1387], ["Ge", 0.375, 0.875, 0.1387], ["Ge", 0.625, 0.125, 0.1387], ["Ge", 0.875, 0.375, 0.1387], ["Ge", 0.625, 0.625, 0.1387], ["Ge", 0.875, 0.875, 0.1387], ["Ge", 0.9986, 0.0062, 0.0916], ["Ge", 0.2524, 0.2464, 0.0908], ["Ge", 0.0003, 0.5043, 0.0923], ["Ge", 0.2452, 0.7531, 0.09], ["Ge", 0.499, 0.0026, 0.0921], ["Ge", 0.7469, 0.2511, 0.093], ["Ge", 0.4928, 0.5096, 0.093], ["Ge", 0.7535, 0.7461, 0.092], ["Ge", 0.1241, 0.3761, 0.048], ["Ge", 0.3833, 0.128, 0.0414], ["Ge", 0.1264, 0.8902, 0.0436], ["Ge", 0.3588, 0.617, 0.0421], ["Ge", 0.6255, 0.3881, 0.0511], ["Ge", 0.8703, 0.1291, 0.0451], ["Ge", 0.6193, 0.8676, 0.0489], ["Ge", 0.8853, 0.6327, 0.0429], ["Ge", 0.9768, 0.2798, 0.0037], ["Ge", 0.2787, 0.9829, 0.995], ["Ge", 0.0185, 0.7572, 0.9972], ["Ge", 0.257, 0.4662, 0.9946], ["Ge", 0.4937, 0.2862, 0.0029], ["Ge", 0.7635, 0.9732, 0.0061], ["Ge", 0.4753, 0.7634, 0.0034], ["Ge", 0.7688, 0.4854, 0.0036], ["O", 0.6899, 0.153, 0.7033], ["O", 0.3716, 0.3643, 0.9812], ["Ti", 0.6262, 0.6281, 0.9179], ["Ti", 0.3304, 0.1129, 0.7802], ["O", 0.1926, 0.1821, 0.8047], ["O", 0.4861, 0.2411, 0.5516], ["O", 0.9601, 0.5349, 0.8009], ["O", 0.7691, 0.765, 0.5262], ["Ti", 0.7463, 0.4455, 0.6386], ["O", 0.5855, 0.2837, 0.9563], ["O", 0.7388, 0.4493, 0.7837], ["O", 0.7382, 0.7634, 0.9046], ["O", 0.6182, 0.8799, 0.7966], ["O", 0.4926, 0.5281, 0.7994], ["O", 0.1533, 0.6332, 0.6333], ["O", 0.8262, 0.2876, 0.637], ["O", 0.7975, 0.843, 0.6052], ["O", 0.2098, 0.1279, 0.5803], ["O", 0.7077, 0.5331, 0.9531], ["O", 0.3084, 0.8102, 0.6056], ["Hf", 0.982, 0.9502, 0.7974], ["O", 0.5858, 0.6727, 0.8544], ["Ti", 0.1168, 0.0406, 0.7043], ["O", 0.3883, 0.2552, 0.7925], ["Hf", 0.8509, 0.4167, 0.843], ["O", 0.811, 0.0062, 0.7863], ["O", 0.279, 0.4659, 0.8406], ["O", 0.877, 0.3674, 0.4794], ["O", 0.3106, 0.5193, 0.6896], ["O", 0.4743, 0.473, 0.5165], ["O", 0.7687, 0.7075, 0.8113], ["O", 0.8709, 0.8708, 0.9861], ["Ti", 0.686, 0.817, 0.8502], ["Ti", 0.4596, 0.9059, 0.8189], ["O", 0.5433, 0.9041, 0.873], ["O", 0.8651, 0.5739, 0.8743], ["O", 0.7446, 0.8868, 0.7165], ["O", 0.2289, 0.7918, 0.6969], ["O", 0.6421, 0.1692, 0.8762], ["O", 0.3089, 0.6855, 0.8976], ["O", 0.5695, 0.7597, 0.6306], ["O", 0.5455, 0.0169, 0.5137], ["O", 0.4, 0.5636, 0.6058], ["O", 0.1473, 0.9718, 0.6469], ["Ti", 0.2624, 0.502, 0.6318], ["Hf", 0.6544, 0.0239, 0.7536], ["O", 0.9316, 0.927, 0.4937], ["O", 0.707, 0.4227, 0.694], ["Hf", 0.7889, 0.1375, 0.8362], ["O", 0.8656, 0.0473, 0.6536], ["O", 0.1976, 0.4846, 0.9417], ["Hf", 0.0259, 0.1858, 0.8965], ["O", 0.406, 0.2645, 0.8774], ["O", 0.0382, 0.2649, 0.6004], ["Ti", 0.4454, 0.7234, 0.5981], ["Ti", 0.0821, 0.093, 0.6098], ["O", 0.8694, 0.38, 0.9839], ["Hf", 0.1599, 0.6454, 0.9224], ["O", 0.1462, 0.8923, 0.7874], ["O", 0.6469, 0.6022, 0.4786], ["Ti", 0.7486, 0.1481, 0.6457], ["O", 0.0064, 0.7829, 0.6363], ["Hf", 0.1925, 0.2995, 0.5676], ["O", 0.4712, 0.0179, 0.7684], ["O", 0.9656, 0.0359, 0.9183], ["O", 0.2407, 0.3031, 0.5072], ["O", 0.2049, 0.203, 0.8843], ["Ti", 0.7843, 0.7437, 0.7445], ["Ti", 0.9911, 0.6242, 0.6572], ["O", 0.3507, 0.0295, 0.8409], ["Ti", 0.6836, 0.7289, 0.5868], ["O", 0.1278, 0.4115, 0.6691], ["O", 0.0716, 0.1687, 0.671], ["Hf", 0.9178, 0.8556, 0.5519], ["O", 0.0074, 0.7635, 0.9366], ["O", 0.257, 0.0817, 0.7274], ["Ti", 0.9323, 0.6743, 0.8373], ["Hf", 0.8748, 0.8755, 0.6665], ["O", 0.8695, 0.2629, 0.8795], ["Hf", 0.8797, 0.8895, 0.9177], ["O", 0.7152, 0.9999, 0.951], ["O", 0.3708, 0.8726, 0.4837], ["O", 0.7144, 0.2072, 0.51], ["O", 0.3936, 0.7679, 0.8164], ["O", 0.9217, 0.4828, 0.643], ["O", 0.6558, 0.6536, 0.745], ["Ti", 0.1805, 0.4978, 0.7215], ["O", 0.2433, 0.6823, 0.5106], ["O", 0.0912, 0.6255, 0.858], ["Ti", 0.2852, 0.2999, 0.8383], ["O", 0.8574, 0.7002, 0.6918], ["O", 0.9485, 0.7658, 0.7739], ["Hf", 0.0382, 0.2476, 0.7799], ["O", 0.1078, 0.1167, 0.4813], ["O", 0.0244, 0.0903, 0.7522], ["O", 0.8668, 0.2751, 0.7964], ["O", 0.6612, 0.1039, 0.5997], ["O", 0.0575, 0.6083, 0.7103], ["O", 0.4996, 0.5116, 0.8997], ["Ti", 0.1252, 0.6062, 0.5382], ["Hf", 0.7585, 0.3086, 0.7413], ["Ti", 0.6033, 0.1399, 0.5445], ["O", 0.0477, 0.5251, 0.4991], ["O", 0.5421, 0.7186, 0.5529], ["O", 0.1908, 0.6067, 0.7726], ["O", 0.3243, 0.3533, 0.6075], ["O", 0.167, 0.4812, 0.5756], ["O", 0.1459, 0.3858, 0.7626], ["Hf", 0.1207, 0.7619, 0.7473], ["O", 0.5418, 0.7121, 0.9543], ["Hf", 0.5596, 0.3381, 0.8969], ["O", 0.0601, 0.3567, 0.8397], ["Ti", 0.1183, 0.5047, 0.8169], ["O", 0.756, 0.9719, 0.8689], ["Hf", 0.477, 0.4036, 0.5743], ["Ti", 0.329, 0.0983, 0.8974], ["Ti", 0.6384, 0.575, 0.7974], ["O", 0.243, 0.0263, 0.9402], ["O", 0.9914, 0.9973, 0.5782], ["O", 0.6218, 0.3903, 0.6076], ["O", 0.4698, 0.0796, 0.9269], ["Ti", 0.1842, 0.8076, 0.6418], ["O", 0.0471, 0.2448, 0.9554], ["O", 0.9438, 0.8385, 0.8541], ["O", 0.3814, 0.8716, 0.9816], ["Ti", 0.6103, 0.0324, 0.9065], ["O", 0.9295, 0.3056, 0.7182], ["O", 0.738, 0.5949, 0.608], ["O", 0.0135, 0.8998, 0.712], ["Hf", 0.4064, 0.6084, 0.8519], ["O", 0.6724, 0.1794, 0.7854], ["O", 0.6866, 0.4128, 0.8629], ["O", 0.0258, 0.7232, 0.5528], ["O", 0.155, 0.675, 0.9873], ["Ti", 0.994, 0.3193, 0.6587], ["O", 0.9789, 0.1009, 0.8346]]}, "definitions": "The barrier for holes is the channel's valence edge less the insulator's, and that for electrons is the insulator's conduction edge less the channel's. By our own rule, the glass's valence edge passes over one filled level for every 20 anions, which in oxides usually puts it 0.2 to 0.7 eV under the highest, and with nitrogen can put it further. Its conduction edge passes over up to as many empty levels that are spread over fewer than ten atoms.", "run_times": ["r²SCAN and HSE06 on the channel's crystal in our DFT code (8 atoms): 44 s on 16 vCPUs (Intel Xeon).", "melt, quench and vibrations of the glass with PET-MAD, 6 runs (105 atoms): 894 to 1,101 s each on 4 vCPUs (Intel Xeon).", "r²SCAN relaxation of the glass in our DFT code, 6 runs (105 atoms): 194 to 494 s each on 16 vCPUs (AMD EPYC).", "levels of the glass in our DFT code, once with HSE06 and twice with dielectric-dependent PBE0, 6 runs (105 atoms): 345 to 821 s each on 16 vCPUs (AMD EPYC, Intel Xeon).", "melt and quench of the insulator on the channel with PET-MAD, 10 runs (224 atoms): 819 to 1,244 s each on 16 vCPUs (AMD EPYC, Intel Xeon).", "r²SCAN relaxation of the stack in our DFT code, 10 runs (224 atoms): 231 to 688 s each on 16 vCPUs (AMD EPYC, Intel Xeon)."]}